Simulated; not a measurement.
{"material": "PtIn₂ on 4H-SiC(000-1)", "family": "contacts to silicon carbide", "design": {"semiconductor": "4H-SiC", "face": "(000-1)", "contact": "PtIn2"}, "name": "PtIn₂ on 4H-SiC(000-1)", "semiconductor": "4H-SiC", "semiconductor_face": "(000-1)", "contact": "PtIn2", "contact_structure": "relaxed from COD 9009697", "contact_space_group": "Fm-3m", "spin": "none, so any magnetic order is left out", "terminating_element": null, "segregated_element": null, "method": "Periodic cells of alternating semiconductor and contact, each with two interfaces and its own orientation of the contact, which takes the strain. The learned potential PET-MAD chose each cell's endings and arrangement. Our DFT code then relaxed all but the semiconductor's middle in r²SCAN (PAW, 480 eV). A barrier joins r²SCAN's Fermi level to the bulk's HSE06 band edges through the electrostatic potential in that middle, with spin–orbit coupling in the valence edge. It is the named face's, and the interface energy is the mean of that face's and the opposite one's. The interface energy is against the bulk semiconductor and the strained contact, whose strain energy is the learned potential's, at the chemical potentials given, which are in the middle of any range that is left free, and against the pure element for any added atoms. That with no reservoir has each cell at the potentials that favour it least, of those that the two crystals allow. A relaxation has settled once its forces are under 0.12 eV/Å and the next step promises under 0.03 eV, or once they are under 0.35 eV/Å and two steps have gained under 0.03 eV.", "check_against_measurements": {"summary": "This method failed its comparison with measurements on such contacts. Against 8 published barriers of cleanly laid or reacted contacts on bare 6H-SiC, it was 0.39 eV off (root mean square), and 0.18 eV too high on average. Seven more, on oxygen-covered 3C-SiC, were 0.71 eV too low. Over all 15, the difference between two contacts was 0.51 eV off, which is worse than the 0.41 eV of predicting none, and had the right sign in only 12 of 23 pairs that differ by 0.2 eV or more. Most compounds, and interface energies, are unchecked. The calculated gaps are 0.11 to 0.14 eV under the measured ones in Hara's thesis (Kyoto University). So these values are this method's, and aren't known to be a real contact's.", "properties": {}}, "notes": ["on this polar face the barrier is rough, as the potential's slope in the semiconductor's middle is followed in a straight line to the face", "every interface is clean and at 0 K; the search lets the outer 3 to 4 Å of each crystal mix, which for a reactive metal can take up most or all of the contact, as that may be only 11 Å thick", "the search is short and can miss the lowest arrangement, and the barriers have no image lowering or band bending", "the k-mesh is shifted to leave out the zone's centre, so states at a band's very edge aren't sampled; a negative barrier means that the Fermi level lies in the band, and its size is rough", "VASP supplied the band edges' small steps from the k-mesh to the true extrema, and the spin–orbit shift", "the search could add or remove outer atoms, so the element that meets the contact needn't be the one that usually ends this face"], "electron_barrier_eV": 1.64, "hole_barrier_eV": 1.5, "hse06_band_gap_eV": 3.14, "interface_energy_J_per_m2": 1.71, "interface_energy_with_no_reservoir_J_per_m2": 2.56, "values_are": "means over the cells", "cells_without_a_result": 0, "barrier_standard_error_eV": 0.41, "barrier_standard_error_is": "from these cells' scatter", "chemical_potentials_against_the_elements_eV": {"Si": -0.36, "C": -0.36, "Pt": -0.91, "In": -0.46}, "cells": [{"contact_face": "(111)", "contact_strains_percent": [3.8, 3.8], "area_angstrom2": 57.4, "formula": "C56In20Pt14Si61", "electron_barrier_eV": 2.05, "hole_barrier_eV": 1.09, "interface_energy_J_per_m2": 1.67, "rough_electron_barrier_at_the_opposite_face_eV": 1.39, "k_mesh": [4, 4, 1], "largest_force_eV_per_angstrom": 0.085, "relaxation_settled": true, "thickest_mixed_layer_angstrom": 0.4, "contact_atoms": 34, "contact_atoms_over_3.6_angstrom_from_the_semiconductors": 18, "structure_from_the_learned_potential": {"lattice_angstrom": [[6.152, 5.327, 0.0], [-7.689, 2.664, 0.0], [-5.447, -0.978, 34.963]], "species": ["In", "In", "In", "In", "In", "In", "Pt", "Pt", "Pt", "Si", "Pt", "Si", "Si", "Si", "Si", "Si", "Si", "Si", "C", "C", "C", "C", "C", "C", "C", "Si", "Si", "Si", "Si", "Si", "Si", "Si", "C", "C", "C", "C", "C", "C", "C", "Si", "Si", "Si", "Si", "Si", "Si", "Si", "C", "C", "C", "C", "C", "C", "C", "Si", "Si", "Si", "Si", "Si", "Si", "Si", "C", "C", "C", "C", "C", "C", "C", "Si", "Si", "Si", "Si", "Si", "Si", "Si", "C", "C", "C", "C", "C", "C", "C", "Si", "Si", "Si", "Si", "Si", "Si", "Si", "C", "C", "C", "C", "C", "C", "C", "Si", "Si", "Si", "Si", "Si", "Si", "Si", "C", "C", "C", "C", "C", "C", "C", "Si", "Si", "Si", "Si", "Si", "Si", "Si", "C", "C", "C", "C", "C", "C", "C", "Si", "Si", "Si", "Si", "Pt", "In", "In", "Pt", "Pt", "Pt", "In", "In", "In", "In", "In", "In", "Pt", "Pt", "Pt", "In", "In", "In", "In", "In", "In", "Pt", "Pt", "Pt"], "cartesian_positions_angstrom": [[-5.659, 2.736, -15.494], [-0.955, 3.547, -15.494], [3.55, 4.385, -15.494], [1.0, 5.576, -13.445], [-3.374, 4.353, -13.447], [-0.709, 0.761, -13.439], [-5.624, 2.944, -12.788], [3.34, 4.335, -12.79], [-0.808, 3.412, -12.784], [1.535, 2.675, -12.587], [-1.542, 6.222, -12.191], [-4.672, 2.693, -10.53], [3.084, 5.268, -10.53], [-1.485, 2.705, -10.528], [-3.022, 5.396, -10.361], [-0.082, 5.34, -10.363], [-1.505, 7.919, -10.364], [1.541, 2.667, -10.286], [-3.079, 3.56, -9.902], [1.534, 6.211, -9.903], [-1.53, 0.891, -9.9], [3.102, 3.556, -9.719], [-6.161, 3.533, -9.718], [-0.011, 3.574, -9.718], [-1.535, 6.219, -9.57], [-3.08, 3.555, -7.942], [-1.535, 0.894, -7.942], [1.54, 6.214, -7.943], [3.087, 3.563, -7.845], [-0.012, 3.558, -7.844], [-6.149, 3.541, -7.845], [-1.537, 6.218, -7.749], [-3.076, 1.779, -7.32], [1.538, 4.452, -7.261], [-0.009, 1.772, -7.26], [-4.605, 4.437, -7.26], [4.609, 4.469, -7.229], [-1.558, 4.423, -7.229], [0.027, 7.097, -7.228], [-0.005, 1.774, -5.358], [1.538, 4.448, -5.358], [-4.608, 4.439, -5.357], [4.609, 4.456, -5.341], [-3.076, 1.778, -5.385], [-1.548, 4.43, -5.341], [0.016, 7.102, -5.34], [-6.151, 3.555, -4.725], [3.074, 3.553, -4.725], [-3.081, 3.544, -4.723], [-1.538, 6.217, -4.724], [-1.544, 0.899, -4.723], [0.001, 3.552, -4.725], [1.549, 6.217, -4.723], [-6.152, 3.552, -2.832], [3.076, 3.552, -2.832], [-3.076, 3.552, -2.832], [-1.538, 6.215, -2.832], [-1.538, 0.888, -2.832], [0.0, 3.552, -2.832], [1.538, 6.215, -2.832], [-4.614, 2.664, -2.209], [-3.076, 5.327, -2.209], [-1.538, 2.664, -2.209], [0.0, 5.327, -2.209], [0.0, 0.0, -2.209], [1.538, 2.664, -2.209], [3.076, 5.327, -2.209], [-4.614, 2.664, -0.315], [-3.076, 5.327, -0.315], [-1.538, 2.664, -0.315], [0.0, 5.327, -0.315], [0.0, 0.0, -0.315], [1.538, 2.664, -0.315], [3.076, 5.327, -0.315], [-6.152, 3.552, 0.315], [3.076, 3.552, 0.315], [-3.076, 3.552, 0.315], [-1.538, 6.215, 0.315], [-1.538, 0.888, 0.315], [0.0, 3.552, 0.315], [1.538, 6.215, 0.315], [-6.152, 3.552, 2.203], [3.076, 3.552, 2.203], [-3.076, 3.552, 2.203], [-1.538, 6.215, 2.203], [-1.538, 0.888, 2.203], [0.0, 3.552, 2.203], [1.538, 6.215, 2.203], [0.0, 1.776, 2.826], [1.538, 4.44, 2.826], [-4.614, 4.44, 2.826], [4.614, 4.44, 2.826], [-3.076, 1.776, 2.826], [-1.538, 4.44, 2.826], [0.0, 7.103, 2.826], [0.004, 1.784, 4.713], [1.536, 4.444, 4.734], [-4.613, 4.446, 4.726], [4.619, 4.429, 4.725], [-3.086, 1.777, 4.724], [-1.54, 4.436, 4.729], [0.001, 7.09, 4.731], [-6.148, 3.545, 5.325], [3.073, 3.56, 5.364], [-3.084, 3.546, 5.366], [-1.534, 6.204, 5.365], [-1.538, 0.889, 5.316], [-0.002, 3.554, 5.352], [1.542, 6.216, 5.392], [-1.53, 0.893, 7.18], [-6.162, 3.571, 7.204], [-3.085, 3.564, 7.273], [0.011, 3.568, 7.264], [3.073, 3.549, 7.28], [-1.53, 6.18, 7.287], [1.53, 6.205, 7.319], [1.521, 2.655, 7.825], [-1.534, 7.977, 7.791], [-3.083, 5.33, 7.845], [-1.541, 2.662, 7.836], [0.01, 5.318, 7.903], [3.117, 5.351, 7.897], [-4.639, 2.668, 7.91], [-0.124, 0.217, 9.641], [-1.365, 2.373, 9.691], [-4.911, 3.036, 9.744], [3.572, 5.554, 9.743], [1.206, 2.26, 9.939], [-3.514, 5.252, 10.053], [0.201, 5.128, 10.205], [-6.376, 2.255, 11.401], [2.631, 4.379, 11.5], [-1.804, 3.681, 11.558], [-3.729, 1.716, 12.248], [-2.377, 6.294, 12.512], [0.676, 2.552, 12.519], [2.729, 4.358, 14.243], [-1.86, 3.502, 14.288], [-6.422, 2.552, 14.196], [-3.877, 1.692, 15.079], [-2.388, 6.142, 15.222], [0.692, 2.553, 15.193], [-4.433, 4.35, 15.923], [-1.341, 0.801, 15.912], [0.204, 5.256, 15.929], [-3.907, 1.692, 17.822], [-2.366, 6.124, 17.929], [0.706, 2.582, 17.902], [-4.412, 4.394, 18.681], [-1.308, 0.77, 18.674], [0.156, 5.226, 18.69]]}, "structure_relaxed_in_r2scan": {"lattice_angstrom": [[6.152, 5.327, 0.0], [-7.689, 2.664, 0.0], [-5.507, -0.943, 34.919]], "species": ["In", "In", "In", "In", "In", "In", "Pt", "Pt", "Pt", "Si", "Pt", "Si", "Si", "Si", "Si", "Si", "Si", "Si", "C", "C", "C", "C", "C", "C", "C", "Si", "Si", "Si", "Si", "Si", "Si", "Si", "C", "C", "C", "C", "C", "C", "C", "Si", "Si", "Si", "Si", "Si", "Si", "Si", "C", "C", "C", "C", "C", "C", "C", "Si", "Si", "Si", "Si", "Si", "Si", "Si", "C", "C", "C", "C", "C", "C", "C", "Si", "Si", "Si", "Si", "Si", "Si", "Si", "C", "C", "C", "C", "C", "C", "C", "Si", "Si", "Si", "Si", "Si", "Si", "Si", "C", "C", "C", "C", "C", "C", "C", "Si", "Si", "Si", "Si", "Si", "Si", "Si", "C", "C", "C", "C", "C", "C", "C", "Si", "Si", "Si", "Si", "Si", "Si", "Si", "C", "C", "C", "C", "C", "C", "C", "Si", "Si", "Si", "Si", "Pt", "In", "In", "Pt", "Pt", "Pt", "In", "In", "In", "In", "In", "In", "Pt", "Pt", "Pt", "In", "In", "In", "In", "In", "In", "Pt", "Pt", "Pt"], "cartesian_positions_angstrom": [[-5.628, 2.737, -15.486], [-0.923, 3.59, -15.48], [3.596, 4.398, -15.497], [0.953, 5.563, -13.462], [-3.371, 4.395, -13.464], [-0.675, 0.755, -13.446], [-5.591, 2.977, -12.75], [3.303, 4.381, -12.779], [-0.803, 3.388, -12.748], [1.543, 2.694, -12.62], [-1.545, 6.256, -12.191], [-4.661, 2.69, -10.517], [3.08, 5.267, -10.523], [-1.501, 2.688, -10.515], [-3.034, 5.376, -10.347], [-0.066, 5.338, -10.356], [-1.518, 7.931, -10.348], [1.533, 2.666, -10.316], [-3.078, 3.553, -9.878], [1.536, 6.214, -9.886], [-1.54, 0.884, -9.877], [3.094, 3.542, -9.727], [-6.168, 3.539, -9.727], [-0.011, 3.571, -9.728], [-1.537, 6.213, -9.594], [-3.082, 3.551, -7.928], [-1.538, 0.89, -7.929], [1.538, 6.212, -7.931], [3.084, 3.553, -7.854], [-0.011, 3.558, -7.853], [-6.155, 3.542, -7.853], [-1.54, 6.214, -7.758], [-3.078, 1.775, -7.303], [1.538, 4.447, -7.26], [-0.009, 1.774, -7.258], [-4.61, 4.433, -7.255], [4.607, 4.459, -7.23], [-1.555, 4.424, -7.229], [0.019, 7.097, -7.231], [-0.006, 1.774, -5.357], [1.537, 4.444, -5.358], [-4.611, 4.436, -5.356], [4.608, 4.452, -5.342], [-3.077, 1.776, -5.375], [-1.548, 4.429, -5.342], [0.013, 7.101, -5.343], [-6.153, 3.552, -4.726], [3.074, 3.551, -4.726], [-3.081, 3.545, -4.724], [-1.539, 6.215, -4.725], [-1.542, 0.895, -4.724], [0.0, 3.551, -4.726], [1.545, 6.214, -4.724], [-6.152, 3.552, -2.832], [3.076, 3.552, -2.832], [-3.076, 3.552, -2.832], [-1.538, 6.215, -2.832], [-1.538, 0.888, -2.832], [0.0, 3.552, -2.832], [1.538, 6.215, -2.832], [-4.614, 2.664, -2.209], [-3.076, 5.327, -2.209], [-1.538, 2.664, -2.209], [0.0, 5.327, -2.209], [0.0, 0.0, -2.209], [1.538, 2.664, -2.209], [3.076, 5.327, -2.209], [-4.614, 2.664, -0.315], [-3.076, 5.327, -0.315], [-1.538, 2.664, -0.315], [0.0, 5.327, -0.315], [0.0, 0.0, -0.315], [1.538, 2.664, -0.315], [3.076, 5.327, -0.315], [-6.152, 3.552, 0.315], [3.076, 3.552, 0.315], [-3.076, 3.552, 0.315], [-1.538, 6.215, 0.315], [-1.538, 0.888, 0.315], [0.0, 3.552, 0.315], [1.538, 6.215, 0.315], [-6.152, 3.552, 2.203], [3.076, 3.552, 2.203], [-3.076, 3.552, 2.203], [-1.538, 6.215, 2.203], [-1.538, 0.888, 2.203], [0.0, 3.552, 2.203], [1.538, 6.215, 2.203], [0.0, 1.776, 2.826], [1.538, 4.44, 2.826], [-4.614, 4.44, 2.826], [4.614, 4.44, 2.826], [-3.076, 1.776, 2.826], [-1.538, 4.44, 2.826], [0.0, 7.103, 2.826], [0.008, 1.782, 4.712], [1.538, 4.444, 4.733], [-4.608, 4.444, 4.724], [4.62, 4.428, 4.725], [-3.082, 1.776, 4.724], [-1.539, 4.437, 4.728], [0.005, 7.089, 4.73], [-6.143, 3.543, 5.324], [3.073, 3.558, 5.362], [-3.08, 3.545, 5.368], [-1.532, 6.205, 5.365], [-1.532, 0.888, 5.317], [-0.002, 3.553, 5.347], [1.548, 6.216, 5.39], [-1.524, 0.886, 7.173], [-6.162, 3.565, 7.197], [-3.08, 3.562, 7.27], [0.011, 3.564, 7.248], [3.076, 3.547, 7.273], [-1.526, 6.182, 7.284], [1.538, 6.202, 7.315], [1.52, 2.649, 7.81], [-1.527, 7.978, 7.799], [-3.081, 5.327, 7.841], [-1.538, 2.654, 7.843], [0.016, 5.311, 7.893], [3.127, 5.346, 7.905], [-4.635, 2.668, 7.917], [-0.087, 0.202, 9.658], [-1.346, 2.392, 9.694], [-4.973, 3.022, 9.727], [3.598, 5.538, 9.746], [1.191, 2.264, 9.939], [-3.528, 5.258, 10.014], [0.225, 5.086, 10.16], [-6.336, 2.152, 11.39], [2.64, 4.359, 11.494], [-1.834, 3.723, 11.533], [-3.683, 1.713, 12.225], [-2.419, 6.345, 12.462], [0.643, 2.626, 12.502], [2.729, 4.368, 14.259], [-1.882, 3.492, 14.274], [-6.441, 2.565, 14.16], [-3.91, 1.703, 15.045], [-2.386, 6.166, 15.159], [0.676, 2.534, 15.144], [-4.453, 4.369, 15.916], [-1.359, 0.807, 15.914], [0.183, 5.276, 15.937], [-3.927, 1.702, 17.79], [-2.369, 6.153, 17.883], [0.691, 2.606, 17.853], [-4.412, 4.444, 18.656], [-1.345, 0.803, 18.666], [0.148, 5.271, 18.69]]}}, {"contact_face": "(111)", "contact_strains_percent": [1.9, 1.9], "area_angstrom2": 73.7, "formula": "C72In32Pt22Si81", "electron_barrier_eV": 1.23, "hole_barrier_eV": 1.9, "interface_energy_J_per_m2": 1.76, "rough_electron_barrier_at_the_opposite_face_eV": 1.7, "k_mesh": [4, 4, 1], "largest_force_eV_per_angstrom": 0.075, "relaxation_settled": true, "thickest_mixed_layer_angstrom": 0.0, "contact_atoms": 54, "contact_atoms_over_3.6_angstrom_from_the_semiconductors": 36, "structure_from_the_learned_potential": {"lattice_angstrom": [[9.227, 0.0, 0.0], [4.614, 7.991, 0.0], [-0.209, -1.674, 38.491]], "species": ["In", "In", "In", "In", "In", "In", "In", "In", "Pt", "Pt", "Pt", "Pt", "Pt", "Si", "Si", "Si", "Si", "Si", "Si", "Si", "Si", "Si", "C", "C", "C", "C", "C", "C", "C", "C", "C", "Si", "Si", "Si", "Si", "Si", "Si", "Si", "Si", "Si", "C", "C", "C", "C", "C", "C", "C", "C", "C", "Si", "Si", "Si", "Si", "Si", "Si", "Si", "Si", "Si", "C", "C", "C", "C", "C", "C", "C", "C", "C", "Si", "Si", "Si", "Si", "Si", "Si", "Si", "Si", "Si", "C", "C", "C", "C", "C", "C", "C", "C", "C", "Si", "Si", "Si", "Si", "Si", "Si", "Si", "Si", "Si", "C", "C", "C", "C", "C", "C", "C", "C", "C", "Si", "Si", "Si", "Si", "Si", "Si", "Si", "Si", "Si", "C", "C", "C", "C", "C", "C", "C", "C", "C", "Si", "Si", "Si", "Si", "Si", "Si", "Si", "Si", "Si", "C", "C", "C", "C", "C", "C", "C", "C", "C", "Si", "Si", "Si", "Si", "Si", "Si", "Si", "Si", "Si", "C", "C", "C", "C", "C", "C", "C", "C", "C", "Si", "Si", "Si", "Si", "Si", "Si", "Si", "Si", "Si", "Pt", "Pt", "Pt", "Pt", "Pt", "In", "In", "In", "In", "In", "In", "In", "In", "Pt", "Pt", "Pt", "Pt", "In", "In", "In", "In", "In", "In", "In", "In", "Pt", "Pt", "Pt", "Pt", "In", "In", "In", "In", "In", "In", "In", "In", "Pt", "Pt", "Pt", "Pt"], "cartesian_positions_angstrom": [[2.331, 0.435, -15.362], [6.896, 0.434, -15.367], [9.228, 4.472, -15.365], [4.613, 4.443, -15.223], [4.607, 7.012, -13.316], [2.385, 3.158, -13.313], [6.838, 3.156, -13.313], [9.225, 7.106, -13.238], [6.901, 0.434, -12.669], [9.221, 4.461, -12.668], [2.314, 0.431, -12.665], [4.612, 4.442, -12.373], [9.223, 1.779, -12.218], [6.07, 5.284, -10.484], [3.16, 5.284, -10.481], [4.615, 2.762, -10.482], [3.042, 0.024, -10.446], [6.19, 0.025, -10.446], [9.229, 5.291, -10.446], [7.776, 2.619, -10.332], [10.681, 2.618, -10.332], [9.23, 0.102, -10.334], [4.615, 0.922, -9.889], [7.662, 6.202, -9.887], [10.794, 6.203, -9.888], [4.615, 6.265, -9.781], [6.192, 3.532, -9.78], [3.036, 3.532, -9.78], [7.678, 0.884, -9.646], [9.229, 3.572, -9.645], [1.554, 0.883, -9.645], [4.614, 0.906, -7.938], [7.677, 6.211, -7.937], [10.779, 6.211, -7.937], [4.614, 6.23, -7.881], [6.163, 3.548, -7.88], [3.065, 3.548, -7.88], [7.684, 0.887, -7.797], [9.228, 3.561, -7.796], [1.544, 0.887, -7.796], [9.228, 7.106, -7.33], [4.614, 4.442, -7.285], [6.136, 1.78, -7.246], [12.297, 7.091, -7.246], [10.774, 4.455, -7.246], [3.092, 1.78, -7.246], [7.68, 4.455, -7.246], [6.158, 7.091, -7.246], [9.228, 1.778, -7.197], [6.142, 1.778, -5.352], [7.684, 4.45, -5.351], [9.227, 7.106, -5.39], [9.228, 1.778, -5.322], [10.771, 4.45, -5.351], [12.299, 7.097, -5.352], [3.086, 1.779, -5.351], [4.614, 4.442, -5.368], [6.156, 7.096, -5.351], [7.684, 0.886, -4.718], [9.227, 3.56, -4.718], [10.758, 6.221, -4.725], [1.544, 0.886, -4.718], [3.079, 3.555, -4.723], [4.613, 6.214, -4.723], [4.614, 0.882, -4.725], [6.148, 3.555, -4.723], [7.696, 6.221, -4.725], [7.69, 0.888, -2.832], [9.227, 3.552, -2.832], [10.765, 6.215, -2.832], [1.538, 0.888, -2.832], [3.076, 3.552, -2.832], [4.614, 6.215, -2.832], [4.614, 0.888, -2.832], [6.152, 3.552, -2.832], [7.69, 6.215, -2.832], [0.0, 0.0, -2.209], [1.538, 2.664, -2.209], [3.076, 5.327, -2.209], [3.076, 0.0, -2.209], [4.614, 2.664, -2.209], [6.152, 5.327, -2.209], [6.152, 0.0, -2.209], [7.69, 2.664, -2.209], [9.227, 5.327, -2.209], [0.0, 0.0, -0.315], [1.538, 2.664, -0.315], [3.076, 5.327, -0.315], [3.076, 0.0, -0.315], [4.614, 2.664, -0.315], [6.152, 5.327, -0.315], [6.152, 0.0, -0.315], [7.69, 2.664, -0.315], [9.227, 5.327, -0.315], [7.69, 0.888, 0.315], [9.227, 3.552, 0.315], [10.765, 6.215, 0.315], [1.538, 0.888, 0.315], [3.076, 3.552, 0.315], [4.614, 6.215, 0.315], [4.614, 0.888, 0.315], [6.152, 3.552, 0.315], [7.69, 6.215, 0.315], [7.69, 0.888, 2.203], [9.227, 3.552, 2.203], [10.765, 6.215, 2.203], [1.538, 0.888, 2.203], [3.076, 3.552, 2.203], [4.614, 6.215, 2.203], [4.614, 0.888, 2.203], [6.152, 3.552, 2.203], [7.69, 6.215, 2.203], [6.152, 1.776, 2.826], [7.69, 4.44, 2.826], [9.227, 7.103, 2.826], [9.227, 1.776, 2.826], [10.765, 4.44, 2.826], [12.303, 7.103, 2.826], [3.076, 1.776, 2.826], [4.614, 4.44, 2.826], [6.152, 7.103, 2.826], [6.16, 1.77, 4.715], [7.691, 4.45, 4.719], [9.219, 7.096, 4.719], [9.228, 1.773, 4.727], [10.756, 4.444, 4.712], [12.304, 7.103, 4.727], [3.073, 1.772, 4.707], [4.615, 4.442, 4.706], [6.155, 7.101, 4.732], [7.697, 0.882, 5.39], [9.216, 3.55, 5.357], [10.76, 6.224, 5.357], [1.539, 0.883, 5.372], [3.069, 3.554, 5.305], [4.617, 6.215, 5.37], [4.615, 0.876, 5.324], [6.161, 3.555, 5.322], [7.684, 6.218, 5.406], [3.069, 3.552, 7.164], [6.152, 3.544, 7.187], [4.617, 0.886, 7.189], [10.759, 6.226, 7.247], [9.213, 3.547, 7.247], [4.616, 6.201, 7.261], [1.55, 0.89, 7.264], [7.7, 0.88, 7.294], [7.683, 6.217, 7.335], [4.602, 2.667, 7.724], [12.295, 5.315, 7.816], [10.769, 2.674, 7.819], [9.238, 5.319, 7.869], [6.126, 5.29, 7.918], [7.672, 2.66, 7.909], [3.093, 0.036, 7.922], [6.144, 0.013, 7.911], [4.645, 7.97, 7.94], [4.758, 2.582, 9.588], [12.079, 5.039, 9.659], [10.9, 3.008, 9.661], [9.588, 5.115, 9.706], [5.895, 4.875, 9.77], [3.341, 0.442, 9.775], [7.284, 2.674, 9.788], [5.941, 0.346, 9.789], [4.757, 7.908, 9.838], [7.788, 4.578, 11.094], [9.168, 6.942, 11.094], [1.641, 1.263, 11.183], [4.343, 5.94, 11.182], [7.757, 0.851, 11.185], [3.98, 3.028, 12.178], [6.679, 6.806, 12.425], [9.122, 2.79, 12.578], [11.384, 6.697, 12.583], [6.718, 1.452, 14.0], [8.966, 5.481, 14.053], [4.455, 5.473, 14.163], [2.099, 1.397, 14.163], [4.44, 2.76, 14.915], [6.722, 6.772, 15.182], [9.041, 2.819, 15.242], [11.3, 6.731, 15.243], [8.991, 0.131, 15.988], [11.383, 4.078, 15.943], [4.422, 0.144, 15.935], [6.699, 4.089, 15.935], [4.418, 2.772, 17.748], [6.706, 6.777, 17.882], [9.025, 2.769, 17.93], [11.335, 6.771, 17.931], [11.35, 4.091, 18.722], [9.021, 0.108, 18.771], [6.697, 4.098, 18.713], [4.403, 0.126, 18.713], [6.697, 1.452, 19.595], [9.015, 5.442, 19.561], [2.118, 1.444, 19.594], [4.415, 5.422, 19.593], [11.344, 4.093, 21.47], [9.019, 0.109, 21.515], [6.697, 4.093, 21.468], [4.407, 0.128, 21.468], [9.017, 5.432, 22.309], [6.694, 1.446, 22.362], [4.406, 5.412, 22.359], [2.115, 1.446, 22.36]]}, "structure_relaxed_in_r2scan": {"lattice_angstrom": [[9.227, 0.0, 0.0], [4.614, 7.991, 0.0], [-0.156, -1.645, 38.483]], "species": ["In", "In", "In", "In", "In", "In", "In", "In", "Pt", "Pt", "Pt", "Pt", "Pt", "Si", "Si", "Si", "Si", "Si", "Si", "Si", "Si", "Si", "C", "C", "C", "C", "C", "C", "C", "C", "C", "Si", "Si", "Si", "Si", "Si", "Si", "Si", "Si", "Si", "C", "C", "C", "C", "C", "C", "C", "C", "C", "Si", "Si", "Si", "Si", "Si", "Si", "Si", "Si", "Si", "C", "C", "C", "C", "C", "C", "C", "C", "C", "Si", "Si", "Si", "Si", "Si", "Si", "Si", "Si", "Si", "C", "C", "C", "C", "C", "C", "C", "C", "C", "Si", "Si", "Si", "Si", "Si", "Si", "Si", "Si", "Si", "C", "C", "C", "C", "C", "C", "C", "C", "C", "Si", "Si", "Si", "Si", "Si", "Si", "Si", "Si", "Si", "C", "C", "C", "C", "C", "C", "C", "C", "C", "Si", "Si", "Si", "Si", "Si", "Si", "Si", "Si", "Si", "C", "C", "C", "C", "C", "C", "C", "C", "C", "Si", "Si", "Si", "Si", "Si", "Si", "Si", "Si", "Si", "C", "C", "C", "C", "C", "C", "C", "C", "C", "Si", "Si", "Si", "Si", "Si", "Si", "Si", "Si", "Si", "Pt", "Pt", "Pt", "Pt", "Pt", "In", "In", "In", "In", "In", "In", "In", "In", "Pt", "Pt", "Pt", "Pt", "In", "In", "In", "In", "In", "In", "In", "In", "Pt", "Pt", "Pt", "Pt", "In", "In", "In", "In", "In", "In", "In", "In", "Pt", "Pt", "Pt", "Pt"], "cartesian_positions_angstrom": [[2.315, 0.426, -15.374], [6.877, 0.428, -15.374], [9.212, 4.478, -15.369], [4.592, 4.436, -15.195], [4.609, 7.011, -13.279], [2.376, 3.15, -13.273], [6.837, 3.154, -13.272], [9.22, 7.103, -13.23], [6.899, 0.43, -12.68], [9.227, 4.468, -12.675], [2.33, 0.429, -12.677], [4.609, 4.438, -12.359], [9.216, 1.77, -12.212], [6.068, 5.28, -10.476], [3.159, 5.281, -10.474], [4.616, 2.762, -10.473], [3.039, 0.018, -10.458], [6.19, 0.022, -10.458], [9.223, 5.286, -10.456], [7.766, 2.622, -10.325], [10.694, 2.622, -10.333], [9.228, 0.089, -10.326], [4.615, 0.922, -9.89], [7.659, 6.198, -9.882], [10.794, 6.2, -9.89], [4.614, 6.265, -9.766], [6.194, 3.53, -9.764], [3.038, 3.531, -9.766], [7.674, 0.881, -9.652], [9.229, 3.571, -9.653], [1.555, 0.88, -9.654], [4.615, 0.906, -7.943], [7.675, 6.208, -7.94], [10.78, 6.209, -7.942], [4.615, 6.234, -7.879], [6.169, 3.545, -7.878], [3.062, 3.544, -7.879], [7.684, 0.887, -7.806], [9.229, 3.561, -7.807], [1.546, 0.885, -7.808], [9.228, 7.105, -7.324], [4.616, 4.441, -7.276], [6.137, 1.777, -7.237], [12.297, 7.093, -7.239], [10.774, 4.455, -7.238], [3.093, 1.777, -7.238], [7.685, 4.454, -7.236], [6.16, 7.093, -7.236], [9.23, 1.778, -7.198], [6.142, 1.776, -5.351], [7.685, 4.448, -5.35], [9.228, 7.104, -5.388], [9.228, 1.776, -5.327], [10.77, 4.449, -5.351], [12.298, 7.095, -5.352], [3.086, 1.776, -5.351], [4.614, 4.44, -5.368], [6.157, 7.096, -5.35], [7.684, 0.885, -4.715], [9.228, 3.558, -4.715], [10.759, 6.219, -4.721], [1.543, 0.885, -4.715], [3.078, 3.554, -4.72], [4.613, 6.214, -4.72], [4.614, 0.881, -4.721], [6.149, 3.553, -4.72], [7.696, 6.22, -4.721], [7.69, 0.888, -2.832], [9.227, 3.552, -2.832], [10.765, 6.215, -2.832], [1.538, 0.888, -2.832], [3.076, 3.552, -2.832], [4.614, 6.215, -2.832], [4.614, 0.888, -2.832], [6.152, 3.552, -2.832], [7.69, 6.215, -2.832], [0.0, 0.0, -2.209], [1.538, 2.664, -2.209], [3.076, 5.327, -2.209], [3.076, 0.0, -2.209], [4.614, 2.664, -2.209], [6.152, 5.327, -2.209], [6.152, 0.0, -2.209], [7.69, 2.664, -2.209], [9.227, 5.327, -2.209], [0.0, 0.0, -0.315], [1.538, 2.664, -0.315], [3.076, 5.327, -0.315], [3.076, 0.0, -0.315], [4.614, 2.664, -0.315], [6.152, 5.327, -0.315], [6.152, 0.0, -0.315], [7.69, 2.664, -0.315], [9.227, 5.327, -0.315], [7.69, 0.888, 0.315], [9.227, 3.552, 0.315], [10.765, 6.215, 0.315], [1.538, 0.888, 0.315], [3.076, 3.552, 0.315], [4.614, 6.215, 0.315], [4.614, 0.888, 0.315], [6.152, 3.552, 0.315], [7.69, 6.215, 0.315], [7.69, 0.888, 2.203], [9.227, 3.552, 2.203], [10.765, 6.215, 2.203], [1.538, 0.888, 2.203], [3.076, 3.552, 2.203], [4.614, 6.215, 2.203], [4.614, 0.888, 2.203], [6.152, 3.552, 2.203], [7.69, 6.215, 2.203], [6.152, 1.776, 2.826], [7.69, 4.44, 2.826], [9.227, 7.103, 2.826], [9.227, 1.776, 2.826], [10.765, 4.44, 2.826], [12.303, 7.103, 2.826], [3.076, 1.776, 2.826], [4.614, 4.44, 2.826], [6.152, 7.103, 2.826], [6.157, 1.772, 4.714], [7.69, 4.45, 4.718], [9.218, 7.096, 4.721], [9.224, 1.774, 4.729], [10.754, 4.445, 4.716], [12.301, 7.103, 4.73], [3.066, 1.774, 4.711], [4.607, 4.448, 4.71], [6.149, 7.102, 4.736], [7.692, 0.883, 5.383], [9.215, 3.551, 5.351], [10.757, 6.223, 5.36], [1.533, 0.884, 5.374], [3.066, 3.556, 5.309], [4.611, 6.218, 5.376], [4.61, 0.88, 5.318], [6.154, 3.557, 5.314], [7.68, 6.219, 5.398], [3.066, 3.555, 7.173], [6.146, 3.548, 7.175], [4.613, 0.894, 7.182], [10.756, 6.227, 7.254], [9.212, 3.547, 7.242], [4.604, 6.209, 7.278], [1.541, 0.895, 7.276], [7.694, 0.884, 7.291], [7.687, 6.218, 7.328], [4.6, 2.673, 7.728], [12.285, 5.315, 7.839], [10.766, 2.679, 7.82], [9.232, 5.314, 7.872], [6.129, 5.295, 7.897], [7.664, 2.667, 7.886], [3.095, 0.034, 7.908], [6.138, 0.018, 7.897], [4.629, 7.982, 7.956], [4.775, 2.573, 9.605], [12.078, 5.02, 9.701], [10.879, 3.003, 9.681], [9.565, 5.08, 9.714], [5.92, 4.902, 9.734], [3.339, 0.426, 9.754], [7.253, 2.688, 9.749], [5.928, 0.356, 9.766], [4.696, 7.939, 9.866], [7.765, 4.565, 11.113], [9.168, 6.935, 11.087], [1.65, 1.215, 11.167], [4.411, 5.939, 11.168], [7.691, 0.908, 11.208], [4.027, 2.969, 12.212], [6.696, 6.804, 12.446], [9.161, 2.783, 12.573], [11.409, 6.654, 12.55], [6.725, 1.437, 14.013], [8.99, 5.481, 14.071], [4.458, 5.464, 14.156], [2.107, 1.401, 14.157], [4.465, 2.766, 14.937], [6.744, 6.778, 15.15], [9.088, 2.833, 15.227], [11.324, 6.74, 15.212], [9.015, 0.132, 15.973], [11.422, 4.086, 15.925], [4.448, 0.151, 15.928], [6.721, 4.064, 15.931], [4.416, 2.756, 17.774], [6.687, 6.771, 17.869], [9.004, 2.756, 17.921], [11.331, 6.776, 17.914], [11.355, 4.098, 18.688], [9.026, 0.119, 18.748], [6.702, 4.116, 18.698], [4.405, 0.122, 18.696], [6.724, 1.47, 19.621], [9.033, 5.445, 19.568], [2.13, 1.459, 19.612], [4.43, 5.445, 19.6], [11.337, 4.084, 21.458], [9.02, 0.117, 21.482], [6.683, 4.085, 21.467], [4.399, 0.133, 21.46], [9.035, 5.449, 22.3], [6.695, 1.455, 22.404], [4.402, 5.414, 22.377], [2.131, 1.46, 22.391]]}}], "notes_on_the_results": {"notes": ["the search could add or remove atoms at the chemical potentials given, as if from a reservoir, and the interface energy includes what that gained; had the two crystals been their only source, with pure elements left over, the same cells would give 2.56 J/m², or less if those elements reacted in turn"]}, "run_times": ["structure search with the learned potential PET-MAD, 2 runs (151 to 207 atoms): 776 to 954 s each on 16 vCPUs (AMD EPYC).", "r²SCAN relaxation in our DFT code, 2 runs (151 to 207 atoms): 70 to 289 s each on 16 vCPUs (AMD EPYC, Intel Xeon).", "r²SCAN single point in our DFT code (151 atoms): 236 s on 16 vCPUs (AMD EPYC).", "r²SCAN single point in our DFT code (207 atoms): 278 s on 16 vCPUs (AMD EPYC)."]}